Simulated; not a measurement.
{"formula": "ErVO4", "space_group": "I4_1/amd", "property": "relaxed structure and ground state", "method": {"name": "r²SCANh", "program": "our DFT code", "in_general": "The crystal is relaxed with density functional theory in our DFT code, a plane-wave PAW code, using r²SCANh, a hybrid of r²SCAN with a tenth of exact exchange, with spin. DFT starts from a learned potential's guess (PET-MAD or PET-OMat) where that lies near the starting structure, and from the starting structure too where the guess goes far. A few collinear magnetic orders are tried wherever a moment survives, and the relaxation keeps the starting symmetry unless such an order lowers it. All this is at 0 K, for perfectly ordered crystals, without zero-point energy, spin–orbit coupling, a Hubbard U or long-range dispersion forces. Here r²SCAN relaxes each crystal first and searches its magnetic orders. r²SCANh then relaxes it again on a coarser k-mesh, and its energy is corrected to the usual mesh by the change that r²SCAN shows between the two. That leaves an error of about 2 meV per atom in an insulator, and up to 20 in a metal. Where both functionals give a crystal no moments and a gap of over 0.15 eV, and r²SCAN shows that the coarser mesh displaces its structure, that is corrected in the same way.", "caveats": ["Holding 4f in the core can leave false steps in formation energy against La and Lu, which keep it in the valence. We haven't measured them in r²SCANh. A frozen 4f shell overstates the lanthanides' contraction. In our r²SCAN tests against measured cells, insulators' volumes were typically 2% too large with Pr or Nd and 1 to 2% too small with Dy to Tm, against 0.5% too large with Y, La or Lu.", "Our PAW files hold the 4f electrons of Er in the core, as those of a trivalent ion, so its 4f moments and levels are left out unless a method treats that shell by name."]}, "notes": ["Er is calculated as trivalent, with its 4f electrons held in the core, so their moment and levels are left out. Its PAW file is pslibrary's, regenerated by Quantum ESPRESSO 7.5's atomic code with an added f projector that was set by agreement with VASP.", "Holding 4f in the core can leave false steps in formation energy against La and Lu, which keep it in the valence. We haven't measured them in r²SCANh. A frozen 4f shell overstates the lanthanides' contraction. In our r²SCAN tests against measured cells, insulators' volumes were typically 2% too large with Pr or Nd and 1 to 2% too small with Dy to Tm, against 0.5% too large with Y, La or Lu."], "values": {"volume_Å3_per_atom": 12.85, "density_g_per_cm3": 6.08, "band_gap_eV": 4.25, "least_direct_gap_eV": 4.25, "magnetic_order_without_4f_moments": "none"}, "structure": {"origin_choice": 2, "cell": {"a": 7.043, "c": 6.218}, "sites": [["Er", "4a", 0, 0.75, 0.125], ["V", "4b", 0, 0.25, 0.375], ["O", "16h", 0, 0.065, 0.2]], "relaxed_in": "r²SCANh", "starting_structure": "a measured one from the Crystallography Open Database", "before_relaxation": {"space_group": "I4_1/amd", "origin_choice": 2, "cell": {"a": 7.098, "c": 6.272}, "sites": [["Er", "4a", 0, 0.75, 0.125], ["V", "4b", 0, 0.25, 0.375], ["O", "16h", 0, 0.063, 0.2]]}}, "measured": ["Measured at an unlisted temperature: a = 7.098 Å and c = 6.272 Å (Baglio and Sovers, Journal of Solid State Chemistry 3, 458, 1971; COD 1527109). The relaxed volume is 2.4% smaller. In the measured cell, the relaxed fractional coordinates put every atom within 0.02 Å of its measured place."], "notes_on_the_results": {"notes": ["Relaxed ErVO₄: space group I4_1/amd, 12 atoms in the primitive cell, 12.85 Å³ per atom, 6.08 g/cm³", "Neighbours: Er has 8 O (4 at 2.27 and 4 at 2.40 Å) [distorted ErO₈ triangular dodecahedron]. V has 4 O at 1.70 Å [VO₄ tetrahedron, angles 100 to 114°]. O has 1 V at 1.70 Å and 2 Er at 2.27 and 2.40 Å. The shortest Er–V distance is 3.11 Å, Er–Er 3.85 Å and V–V 3.85 Å.", "Formation energy: −3.343 eV per atom, from hcp Er (space group P6_3/mmc), bcc V (space group Im-3m) and O₂ molecules.", "Magnetism: no moments. Er's 4f moment is left out, since its 4f electrons are held in the core.", "r²SCAN had relaxed the crystal to 12.94 Å³ per atom.", "Band gap (r²SCANh): 4.25 eV, direct, at Γ. On this structure r²SCAN's gap is 3.38 eV, and direct."]}, "run_times": {"this_calculation": ["The learned potential PET-OMat, first guess at the structure, which DFT may not use (12 atoms): 9 s on 4 vCPUs (AMD EPYC).", "Our DFT code, r²SCAN single point, 4 runs (12 atoms): from 5 s (3×3×3 k-mesh) to 10 s (256 k-points) on 4 vCPUs, summing to 34 s.", "Our DFT code, r²SCAN relaxation (12 atoms, 4×4×4 k-mesh, 6 steps): 9 s on 4 vCPUs (AMD EPYC).", "Our DFT code, r²SCANh relaxation (12 atoms, 3×3×3 k-mesh, 5 steps): 69 s on 16 vCPUs (Intel Xeon).", "Our DFT code, r²SCAN single point with band energies, 3 runs (12 atoms, 4×4×4 k-mesh): from 4 s (bands at 9 k-points) to 6 s (bands at 60 k-points) on 4 vCPUs (AMD EPYC), summing to 14 s.", "Our DFT code, r²SCANh single point with band energies (12 atoms, 32 k-points, bands at 1 k-point): 11 s on 16 vCPUs (AMD EPYC).", "Together these used 26 vCPU-minutes."]}}